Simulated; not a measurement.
{"title": "The residual resistivity of RuAl (CsCl type) with S on sites of Al, 11.8 for each 100 of all its sites, which is 24% of its Al sites", "composition, at.%": {"Ru": 50.0, "Al": 38.2, "S": 11.8}, "the perfect crystal": "RuAl (CsCl type), Pm-3m (221)", "series": ["The residual resistivity of RuAl (CsCl type) with S on sites of Al", "The residual resistivity of RuAl (CsCl type) with defects, about 12 for each 100 of all the crystal's sites", "The residual resistivity of aluminides with S on sites of Al, about 12 for each 100 of all the crystal's sites"], "method": "The Kubo–Greenwood formula, summed by our own script on the levels and velocities of plane-wave PAW DFT in VASP 6.6.1, in r²SCAN, PBEsol and LDA, all on structures that PBEsol relaxed at 400 eV on 2×2×2 k-points. Each method has one self-consistent run on each cell, on 8 other inequivalent k-points, at 400 eV, with a Gaussian smearing of 0.1 eV and the PBE PAW datasets Al, S and Ru. The runs have no spin, and no moments were tried. A periodic cell conducts perfectly by itself, so each one's conductivity, as a mean over directions, was summed with an added scattering rate η of 0.1 to 0.5 eV (a Lorentzian's half width), and fitted to 1/(ρ + aη) + cη. The result is the cells' mean ρ, and the extrapolation is our own. The atoms are at rest, so it leaves out phonons, as well as grain boundaries, surfaces, spin–orbit coupling and localisation beyond the cell.", "structures found by": "Three supercells of different shapes each had 106 Ru and 106 Al sites. In each, 25 random Al atoms were replaced by S. Each cell was shaken and relaxed on the learned potential PET-MAD, and PBEsol then relaxed its atoms and its cell. The disorder is frozen in, and wasn't annealed. We didn't calculate whether the crystal would hold so much, or would hold it in this form, so a real film may instead have other defects, clusters or a second phase.", "our tests": "We compared about 680 of our results with about 3 defects for each 100 sites, in PBEsol, with the dilute limit by another method and program, which they needn't match exactly. In hosts with ample carriers, about 530 defects with no spin gave a median of 0.99 times that limit, with four fifths between 0.78 and 1.22 times, and all between 0.3 and 2.5. Another 70 weak scatterers, whose limit is under 5 µΩ·cm, gave 0.8 to 2.3 times, and 34 that were run with spin 0.2 to 1.9. In semimetals and other hosts with few carriers, 46 gave 0.1 to 3.3 times. That leaves out the cases that we call unresolved and ten whose guests lay in another place, and no larger amount was compared. The functionals share these errors, so their spread is no bound on them.", "lab check": "This method narrowly passed its lab check on crystals. r²SCAN (or PBEsol, for three with moments) was off by a factor of 1.32 on average, where our limit for passing is 1.35, against the measured residual resistivities of 21 crystals with 2 to 26% of vacancies or solutes. It gave 0.6 to 1.3 times the measured value, but 3.5 times for one nitride whose perfect crystal is unstable. It put in the right order all ten pairs that differ only in amount, and whose measured values differ by over 20%. None had interstitials or exchanged atoms, and none was of NiAl, TiN, Ru, Mo, Rh or Ir.", "results": {"r²SCAN": {"the residual resistivity, in µΩ·cm": 49.9, "the same from each cell alone, µΩ·cm": [47.0, 51.0, 51.6], "the same from η of 0.2 to 0.6 eV, µΩ·cm": 53.3, "the same for the perfect crystal, which should give zero, µΩ·cm": 0.2, "states at the Fermi level, per eV and atom": 0.28, "the perfect crystal's states there": 0.78}, "PBEsol": {"the residual resistivity, in µΩ·cm": 50.1, "the same from each cell alone, µΩ·cm": [46.2, 49.9, 54.3], "the same from η of 0.2 to 0.6 eV, µΩ·cm": 53.3, "the same for the perfect crystal, which should give zero, µΩ·cm": 0.2, "states at the Fermi level, per eV and atom": 0.35, "the perfect crystal's states there": 0.81}, "LDA": {"the residual resistivity, in µΩ·cm": 50.2, "the same from each cell alone, µΩ·cm": [46.1, 49.9, 54.6], "the same from η of 0.2 to 0.6 eV, µΩ·cm": 53.4, "the same for the perfect crystal, which should give zero, µΩ·cm": 0.2, "states at the Fermi level, per eV and atom": 0.35, "the perfect crystal's states there": 0.81}}, "the methods' range, as % of their mean": 1, "the resistivity over the number of defects for each 100 of all the sites, µΩ·cm": {"r²SCAN": 4.2, "PBEsol": 4.2, "LDA": 4.3}, "the relaxed cells, in PBEsol": {"density, g/cm³": 8.22, "the perfect crystal's density, g/cm³": 8.06, "swelling over the perfect crystal with as many sites, % by volume (unsure by 0.5 points or more)": -1.0, "the largest principal strain of any cell against the perfect crystal, at equal volumes, % (unsure by up to 2 points)": 2.0, "rms move of the atoms from their sites, Å": 0.16, "shortest and typical distance from an atom of the first element to the nearest of the second, Å": {"S–S": [2.98, 3.21], "S–Al": [2.71, 2.84], "S–Ru": [2.24, 2.32], "Al–Al": [2.76, 2.87], "Al–Ru": [2.44, 2.51], "Ru–Ru": [2.74, 2.86]}}, "the first cell": {"vectors, Å": [[-0.106, -11.872, 5.958], [3.023, -5.888, -11.874], [14.847, 3.038, 2.854]], "atoms, Å": [["Al", 4.46, -10.43, -7.53], ["Al", 4.41, -16.26, -4.44], ["Al", 4.43, -13.34, -4.56], ["Al", 4.39, -10.25, -1.41], ["Al", 4.4, -10.38, 1.48], ["Al", 4.33, -10.31, 4.47], ["Al", 4.39, -7.33, -4.4], ["Al", 4.33, -7.46, -1.52], ["Al", 4.41, -7.42, 1.51], ["Al", 4.4, -7.42, 4.47], ["Al", 4.62, -4.39, -7.39], ["Al", 4.43, -4.42, 1.63], ["Al", 7.38, -10.34, -7.35], ["Al", 4.29, -13.37, 1.47], ["Al", 4.35, -1.48, 1.56], ["Al", 7.35, -16.26, -4.45], ["Al", 7.29, -13.28, -4.45], ["Al", 7.49, -13.26, -1.57], ["Al", 7.51, -10.41, -4.45], ["Al", 7.31, -10.33, -1.48], ["Al", 7.37, -10.25, 1.37], ["Al", 7.5, -7.29, -7.5], ["Al", 7.35, -7.33, -1.43], ["Al", 7.38, -7.39, 1.49], ["Al", 7.37, -7.37, 4.37], ["Al", 7.48, -4.36, -7.56], ["Al", 7.44, -4.37, -1.44], ["Al", 7.4, -4.53, 1.39], ["Al", 7.44, -1.49, -1.5], ["Al", 10.43, -7.3, -7.34], ["Al", 10.44, -4.39, -10.38], ["Al", 10.37, -13.35, -1.55], ["Al", 10.27, -10.2, -4.58], ["Al", 10.32, -10.25, 1.51], ["Al", 10.45, -10.34, 4.42], ["Al", 10.46, -7.31, -4.51], ["Al", 10.36, -7.22, -1.58], ["Al", 10.38, -7.38, 1.38], ["Al", 10.38, -7.36, 4.41], ["Al", 13.46, -13.33, -4.53], ["Al", 10.43, -4.37, -7.51], ["Al", 10.46, -4.45, -4.53], ["Al", 10.31, -4.35, -1.54], ["Al", 10.37, -4.39, 1.39], ["Al", 10.46, -4.38, 4.3], ["Al", 10.34, -1.38, -1.48], ["Al", 10.4, -1.35, 1.4], ["Al", 13.3, -7.33, -7.49], ["Al", 10.33, 1.49, 1.42], ["Al", 13.31, -13.26, -1.58], ["Al", 13.29, -10.34, -1.53], ["Al", 13.29, -10.31, 1.38], ["Al", 13.34, -10.37, 4.24], ["Al", 13.29, -7.25, -4.53], ["Al", 13.32, -7.35, -1.57], ["Al", 13.32, -7.37, 1.38], ["Al", 13.3, -7.35, 4.38], ["Al", 13.27, -7.32, 7.33], ["Al", 13.42, -4.38, -7.51], ["Al", 13.39, -4.34, -4.51], ["Al", 13.21, -4.34, -1.56], ["Al", 13.32, -4.48, 1.42], ["Al", 13.31, -4.47, 4.26], ["Al", 13.39, -1.42, -4.56], ["Al", 13.28, -1.44, -1.68], ["Al", 16.4, -4.3, -7.44], ["Al", 16.26, -13.33, -1.7], ["Al", 16.22, -10.27, 1.46], ["Al", 1.42, -13.28, 1.46], ["Al", 16.26, -7.4, -1.56], ["Al", 1.45, -10.39, -1.49], ["Al", 1.44, -10.39, 1.49], ["Al", 1.39, -10.38, 4.46], ["Al", 16.35, -4.35, -4.56], ["Al", 1.43, -7.39, -1.37], ["Al", 1.42, -7.38, 1.49], ["Al", 4.53, -13.3, -7.43], ["Al", 1.47, -4.45, -1.47], ["Al", 1.53, -4.38, 1.43], ["Al", 1.5, -1.54, -1.58], ["Al", 4.48, -7.42, -10.54], ["S", 4.46, -13.05, -1.6], ["S", 4.6, -10.14, -4.51], ["S", 4.4, -7.41, -7.63], ["S", 4.51, -4.41, -4.47], ["S", 4.61, -4.43, -1.19], ["S", 4.48, -1.22, -1.48], ["S", 7.55, -10.13, 4.38], ["S", 7.45, -7.51, -4.45], ["S", 10.39, -13.41, -4.48], ["S", 7.69, -4.34, -4.67], ["S", 7.57, -4.49, 4.16], ["S", 7.4, -13.03, 1.51], ["S", 7.31, -1.58, 1.6], ["S", 10.34, -10.08, -1.54], ["S", 10.64, -1.41, -4.66], ["S", 13.23, -10.35, -4.52], ["S", 16.46, -10.28, -4.67], ["S", 13.34, -1.56, 1.32], ["S", 13.13, -1.58, 4.44], ["S", 13.41, 1.78, 1.37], ["S", 16.26, -10.39, -1.46], ["S", 16.22, -7.27, -4.34], ["S", 16.06, -4.37, -1.4], ["S", 16.4, -1.35, -4.81], ["S", 1.5, -4.29, -4.54], ["Ru", 17.7, -8.73, -6.08], ["Ru", 14.84, 3.0, 2.8], ["Ru", 2.82, -14.69, -5.92], ["Ru", 2.8, -14.85, -2.97], ["Ru", 2.83, -11.86, -6.03], ["Ru", 2.92, -12.01, -3.01], ["Ru", 3.0, -11.94, -0.08], ["Ru", 2.95, -11.96, 3.03], ["Ru", 3.07, -8.8, -8.91], ["Ru", 2.98, -9.02, -6.02], ["Ru", 3.0, -9.0, -3.12], ["Ru", 2.91, -8.88, 0.0], ["Ru", 2.9, -8.92, 2.96], ["Ru", 3.02, -5.86, -8.84], ["Ru", 3.18, -5.98, -6.03], ["Ru", 2.7, -6.01, -3.16], ["Ru", 2.98, -5.83, -0.09], ["Ru", 2.94, -5.92, 2.96], ["Ru", 3.01, -3.08, -5.98], ["Ru", 2.95, -3.14, -3.15], ["Ru", 3.13, -2.93, -0.23], ["Ru", 2.99, -0.04, -0.04], ["Ru", 5.9, -14.79, -5.9], ["Ru", 5.77, -14.64, -2.81], ["Ru", 5.83, -11.69, -5.85], ["Ru", 5.78, -11.71, -2.97], ["Ru", 5.9, -12.01, -0.03], ["Ru", 5.84, -11.98, 2.92], ["Ru", 5.93, -8.79, -8.86], ["Ru", 5.79, -8.71, -6.0], ["Ru", 5.96, -8.78, -3.12], ["Ru", 5.9, -8.84, -0.02], ["Ru", 5.95, -9.01, 3.02], ["Ru", 5.96, -8.98, 5.89], ["Ru", 5.89, -5.92, -8.82], ["Ru", 6.12, -5.86, -5.64], ["Ru", 5.63, -5.74, -2.85], ["Ru", 5.83, -5.89, 0.01], ["Ru", 5.95, -5.85, 3.09], ["Ru", 6.03, -3.03, -5.7], ["Ru", 5.66, -2.92, -2.71], ["Ru", 5.95, -2.95, 0.13], ["Ru", 6.02, -2.95, 3.06], ["Ru", 5.9, -0.14, -0.02], ["Ru", 8.91, -14.65, -3.09], ["Ru", 8.97, -11.96, -5.78], ["Ru", 9.04, -11.64, -2.82], ["Ru", 8.86, -11.92, 0.11], ["Ru", 8.69, -11.76, 2.98], ["Ru", 8.76, -8.7, -5.88], ["Ru", 8.86, -8.75, -2.99], ["Ru", 8.93, -8.92, -0.12], ["Ru", 8.85, -8.88, 2.99], ["Ru", 8.76, -8.75, 5.94], ["Ru", 8.97, -5.9, -9.0], ["Ru", 8.9, -5.8, -5.98], ["Ru", 8.62, -5.87, -3.15], ["Ru", 8.87, -5.89, -0.07], ["Ru", 8.88, -5.89, 2.92], ["Ru", 8.93, -2.91, -5.96], ["Ru", 8.72, -2.93, -3.08], ["Ru", 8.82, -2.78, 0.08], ["Ru", 8.82, -2.96, 2.95], ["Ru", 8.82, 0.22, -0.17], ["Ru", 11.83, -14.73, -3.06], ["Ru", 11.83, -11.64, -6.09], ["Ru", 11.85, -11.84, -3.27], ["Ru", 11.67, -11.76, -0.15], ["Ru", 11.71, -11.86, 2.82], ["Ru", 11.96, -8.87, -5.94], ["Ru", 11.81, -8.96, -3.03], ["Ru", 11.8, -8.88, -0.15], ["Ru", 11.84, -8.84, 2.9], ["Ru", 11.86, -8.91, 5.9], ["Ru", 11.83, -5.96, -9.07], ["Ru", 11.94, -5.81, -6.04], ["Ru", 11.86, -5.84, -3.04], ["Ru", 11.85, -5.86, -0.09], ["Ru", 11.82, -5.9, 2.89], ["Ru", 11.79, -5.75, 5.97], ["Ru", 11.89, -2.84, -5.99], ["Ru", 11.73, -2.84, -3.1], ["Ru", 11.86, -2.82, -0.03], ["Ru", 11.9, -2.82, 2.86], ["Ru", 12.12, 0.09, 0.1], ["Ru", 11.92, -0.02, 3.03], ["Ru", 14.85, -14.87, -3.09], ["Ru", 14.79, -11.67, -3.04], ["Ru", 14.84, -11.81, -0.11], ["Ru", 14.87, -11.95, 2.79], ["Ru", 14.88, -8.79, -6.05], ["Ru", 14.77, -8.8, -3.19], ["Ru", 14.86, -8.9, -0.2], ["Ru", 14.81, -8.83, 2.86], ["Ru", 14.73, -8.91, 5.87], ["Ru", 15.0, -5.95, -5.97], ["Ru", 14.93, -5.83, -3.04], ["Ru", 14.89, -5.82, -0.15], ["Ru", 14.82, -5.88, 2.87], ["Ru", 14.72, -5.79, 5.9], ["Ru", 14.93, -2.82, -5.95], ["Ru", 14.99, -2.95, -2.93], ["Ru", 14.73, -2.9, -0.02], ["Ru", 14.71, -2.71, 2.91], ["Ru", 14.95, -0.06, -0.29], ["Ru", 14.68, 0.14, 2.6]]}, "run_times": ["relaxations with the learned potential PET-MAD, and not DFT, 4 runs (212 atoms): 30 to 110 s each on 4 vCPUs (AMD EPYC, Intel Xeon).", "PBEsol relaxation, in VASP, 6 runs (212 atoms): 563 to 4,334 s each on 32 vCPUs (AMD EPYC, Intel Xeon).", "r²SCAN single point with optical matrix elements, in VASP, 6 runs (212 atoms): 1,900 to 3,742 s each on 32 vCPUs (AMD EPYC).", "PBEsol single point with optical matrix elements, in VASP, 6 runs (212 atoms): 965 to 2,882 s each on 32 vCPUs (AMD EPYC, Intel Xeon).", "LDA single point with optical matrix elements, in VASP, 6 runs (212 atoms): 1,950 to 2,792 s each on 32 vCPUs (AMD EPYC)."]}